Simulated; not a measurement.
{"formula": "Tl2MnF5·H2O", "space_group": "Cmcm", "property": "effective masses", "method": {"name": "r²SCAN+U+rVV10 without spin–orbit coupling or phonons, as the bare bands' conductivity masses, averaged over each edge's carriers at 300 K", "program": "The DFT code and BoltzTraP2 26.3.1"}, "notes": ["A carrier's mass is the harmonic mean over directions.", "The distance to the next band is the least at one k-point, among the states within 0.1 eV of the edge.", "Spin–orbit coupling on its heavy atoms can change the masses markedly.", "The moments are held in their order, which a real crystal may have lost at 300 K. Another order, even of nearly the same energy, can halve or double a heavy mass.", "Values are capped at 50 mₑ. A heavier mass is only rough, and the interpolation's noise can make it far too light.", "These masses can depend strongly on the U, and with the same U two codes differed by a quarter in one of our tests. Real carriers in such a crystal may hop as small polarons, which are left out.", "Coordinates of k are in the reciprocal axes of the conventional cell.", "The remaining notes are on the crystal's structure and ground state.", "In our tests on five chlorides and bromides, the gap in r²SCAN with a U was up to 1.5 eV too narrow. We have tested no fluoride, whose gap may be several eV too narrow.", "r²SCAN+U+rVV10 can choose the wrong magnetic order, or give one to a crystal that really has none."], "caution": "Some of these results are doubtful; see the notes after them.", "values": {"electron_mass_mₑ": 3.9, "electron_masses_by_direction_mₑ": {"along b": 2.5, "along a": 2.7, "along c": "over 50"}, "electron_density_of_states_mass_mₑ": 4.7, "effective_density_of_conduction_states_at_300_K_per_cm3": 2.6e+20, "conduction_bottom_at": "zone-boundary point k = (1, 0, 0)", "distance_to_the_next_conduction_band_of_its_spin_eV": 2.01, "hole_mass_mₑ": 2.9, "hole_masses_by_direction_mₑ": {"along c": 0.97, "along b": "over 50", "along a": "over 50"}, "hole_density_of_states_mass_mₑ": 10, "effective_density_of_valence_states_at_300_K_per_cm3": 8.2e+20, "valence_top_at": "zone-boundary point k = (1, 0, 0.5)", "distance_to_the_next_valence_band_of_its_spin_eV": 0.09}, "structure": {"cell": {"a": 9.336, "b": 7.719, "c": 8.394}, "sites": [["Tl", "8g", 0.2112, 0.293, 0.25], ["Mn", "4a", 0, 0, 0], ["O", "4c", 0, 0.5426, 0.25], ["H", "8f", 0, 0.3816, 0.6565], ["F", "4c", 0, -0.0048, 0.25], ["F", "8e", 0.1988, 0, 0], ["F", "8f", 0, 0.243, 0.005]], "relaxed_in": "r²SCAN+U+rVV10 (U = 1.7 eV on Mn)", "starting_structure": "a calculated one from the Materials Project"}, "ground_state": {"method": "r²SCAN+U+rVV10", "program": "dft", "energy_above_hull_meV_per_atom": 0, "magnetic_order": "antiferromagnetic"}, "notes_on_the_results": {"notes": ["The conduction band comes within 0.02 eV of its bottom at the zone-boundary point k = (1, 0, 0.5) too.", "Electrons, whose edge lies at the zone-boundary point k = (1, 0, 0): 2.53 mₑ along b, 2.69 along a and 760 along c, with a harmonic mean of 3.90. Their band comes within 0.02 eV of that edge at the zone-boundary point k = (1, 0, 0.5), where the gap counts as direct. Their density-of-states mass, with all bands and valleys, is 4.70 mₑ. At the edge's own wavevector, the next band of its spin lies 2.01 eV higher. Among the states within 0.1 eV of the edge, that vertical distance is no smaller.", "Holes, whose edge lies at the zone-boundary point k = (1, 0, 0.5): 0.97 mₑ along c, 100 along b and 120 along a, with a harmonic mean of 2.86. Their density-of-states mass, with all bands and valleys, is 10.3 mₑ. At the edge's own wavevector, the next band of its spin lies 0.27 eV lower. Among the states within 0.1 eV of the edge, that vertical distance falls to about 0.09 eV.", "HSE06 puts the valence top at zone-boundary point k = (1, 0, 0), so the holes' masses may differ from these."], "on_the_method": {"known_error": "We have no test on magnets or on bands as narrow as its electrons', whose masses depend strongly on the functional and the U, and whose real carriers often hop as small polarons."}}, "run_times": {"this_property": ["r²SCAN+U+rVV10 single point with band energies, 6 runs (22 atoms, 128 k-points, spin-polarised): from 16 s (bands at 1 k-point) to 61 s (bands at 320 k-points) on 16 vCPUs (AMD EPYC), summing to 4.0 min.", "BoltzTraP2, band interpolation and Boltzmann transport (22 atoms, 10 bands, 587 irreducible k-points): 7 s on 4 vCPUs (AMD EPYC).", "Together these used 64 vCPU-minutes."]}}